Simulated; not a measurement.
{"formula": "ZrSiS", "space_group": "P4/nmm", "property": "the elastic constants, and the bulk, shear and Young's moduli", "method": {"name": "small strains, starting from the crystal as relaxed in optB86b-vdW", "program": "VASP 6.6.1", "run_in": "optB86b-vdW", "as_run": ["VASP strained the relaxed crystal, in optB86b-vdW."], "in_general": "The cell is strained slightly along each independent direction, its atoms are relaxed, and the elastic constants are read from the stresses, in the ground state's own method and magnetic order. The moduli are Hill's means for a dense polycrystal at 0 K. They say how a perfect crystal gives at first, and nothing of when it yields or breaks. Our DFT code, VASP or ABINIT gives the forces and stresses, and our own scripts fit the constants to them. Outside our DFT code they also relax the atoms, and they correct VASP's stress for its cutoff."}, "notes": ["VASP strained the relaxed crystal, in optB86b-vdW."], "structure": {"origin_choice": 2, "cell": {"a": 3.548, "c": 8.079}, "sites": [["Zr", "2c", 0.25, 0.25, 0.2702], ["Si", "2a", 0.75, 0.25, 0], ["S", "2c", 0.25, 0.25, 0.6211]], "relaxed_in": "optB86b-vdW", "starting_structure": "a measured one from the Crystallography Open Database"}, "values": {"bulk_modulus_in_GPa": 135, "shear_modulus_in_GPa": 94, "Young's_modulus_in_GPa": 229}, "notes_on_the_results": {"notes": ["Elastic constants in GPa (atoms relaxed under strains of about 2%, x along a and y in the plane of a and b): C₁₁ = 262, C₁₂ = 76.1, C₁₃ = 79.4, C₃₃ = 222, C₄₄ = 88.2, C₆₆ = 131.", "A polycrystal, by Hill's mean: bulk modulus 135 GPa, shear modulus 94.0 GPa, Young's modulus 229 GPa, Poisson's ratio 0.22."]}, "run_times": {"this_calculation": ["The learned potential PET-OMat, finite-difference Hessian to precondition DFT's relaxation, 4 runs (6 atoms): 9 to 10 s each on 4 vCPUs (AMD EPYC), summing to 39 s.", "VASP, optB86b-vdW relaxation in a fixed cell for the elastic constants, 4 runs (6 atoms, 3,249 k-points, 3 steps): 6.6 to 23 min each on 16 vCPUs, summing to 54 min.", "Together these used 15 vCPU-hours."]}}